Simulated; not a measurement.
{"formula": "Sc5TiNi6", "space_group": "Immm", "property": "orbital make-up of the electronic states", "method": {"name": "r²SCAN, with Löwdin's projections of the states", "program": "our DFT code", "known_error": "In our tests on 61 crystals, our DFT code and VASP agreed within 0.05 eV on a centre and 1 point on a share nine times in ten, but another choice of orbitals often changes a share by 10 to 60% of itself, and typically moves a centre by 0.1 eV, or by 0.3 for an early metal's d and 0.7 for a metal's p."}, "notes": ["Our DFT code projects the states on free atoms' orbitals, made orthogonal by Löwdin's method, and our own script averages over energy, so counts and shares are approximate.", "A shell's centre is the mean energy of the middle 80% of its filled states, over all its element's atoms, and its marks are the means around their 10% and 90% points. Its count includes its share of the bonds, so a formally empty shell has one too.", "Energies are from the Fermi level, and states are counted down to −12 eV, or −17 for Sc 3d and Ti 3d. A shell may have gaps between its marks, so its centre is a mean and needn't be a level. Weight in a distant band can pull a mark far out, and the centre too.", "Densities of states are of both spins, and are converged to about 5%, except beside narrow peaks and in dips. Those at the Fermi level are averaged over about 0.1 eV, so beside a steep edge they take in its tail.", "The rest of the states lies in shells that aren't named, such as most elements' outer s, or in no orbital, as between the atoms. Most metals' empty p shells aren't projected on, so their neighbours' counts and shares take in part of that weight.", "The d shell of Sc is wide enough to take in part of the neighbours' states, so its weight in the filled states and at the Fermi level can be too high."], "structure": {"cell": {"a": 4.396, "b": 6.254, "c": 13.303}, "sites": [["Sc", "2a", 0, 0, 0], ["Sc", "4i", 0, 0, 0.3303], ["Sc", "4j", 0.5, 0, 0.1655], ["Ti", "2d", 0.5, 0, 0.5], ["Ni", "4h", 0, 0.226, 0.5], ["Ni", "8l", 0, 0.2659, 0.1548]], "relaxed_in": "r²SCAN", "starting_structure": "a calculated one from the Alexandria database"}, "values": {"filled_shells": {"Sc 3d": {"electrons_per_atom": 2.0, "centre_eV": -2.24, "lower_mark_eV": -3.9, "upper_mark_eV": -0.4}, "Ti 3d": {"electrons_per_atom": 2.9, "centre_eV": -2.3, "lower_mark_eV": -3.8, "upper_mark_eV": -0.4}, "Ni 3d": {"electrons_per_atom": 8.9, "centre_eV": -2.19, "lower_mark_eV": -3.1, "upper_mark_eV": -1.2}}, "states_at_the_fermi_level_per_eV_per_atom": 0.76, "mean_states_per_eV_per_atom_in_ranges_from_the_fermi_level": {"−1.5 to 0 eV": 0.66, "−0.3 to 0 eV": 0.65, "0 to 0.3 eV": 0.79, "0 to 1.5 eV": 1.0}, "shares_at_the_fermi_level_percent": {"Sc 3d": 34, "Ni 3d": 32, "Ti 3d": 10, "the rest": 23}, "states_at_the_fermi_level_per_eV_per_atom_of_its_element": {"Sc 3d": 0.63, "Ti 3d": 0.93, "Ni 3d": 0.49}}, "ground_state": {"method": "r²SCAN", "program": "our DFT code", "energy_above_hull_meV_per_atom": 18, "magnetic_order": "none"}, "notes_on_the_results": {"notes": ["Within 1.5 eV of the Fermi level the density of states, per eV and atom and averaged over about 0.1 eV, is highest (1.47) at +1.00 eV. It stays above half of that from +0.43 to +1.43 eV. Within 1.5 eV of the Fermi level it is lowest (0.42) at −1.00 eV."]}, "run_times": {"this_property": ["Our DFT code, r²SCAN single point with density of states (12 atoms, 9×9×9 k-mesh, 16×16×16 k-mesh for the density of states): 71 s on 16 vCPUs (AMD EPYC)."]}}